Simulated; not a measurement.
{"formula": "RuV2Te6", "space_group": "C2/c", "property": "Mössbauer parameters", "of": {"nucleus": "99Ru"}, "method": {"name": "r²SCAN+rVV10", "program": "dft", "known_error": "In our tests its isomer shifts missed 11 measured ones by 0.06 mm/s on average, of a range of 1.9."}, "notes": ["The parameters are for atoms at rest. Velocities are for the γ ray of 89.4 keV. The coupling is eQVzz, for the excited level's tabulated quadrupole moment Q of +231 mb (Stone, IAEA, INDC(NDS)-0833, 2021).", "The hyperfine field rests on the calculated magnetic order, leaves out its orbital and dipolar parts, which can be as large, and isn't given as a value. In our tests on two oxides, with parallel spins, it was 0.9 and 2.9 times the measured one.", "The isomer shift is against Ru metal, from the density at the nucleus by a straight line that is fitted to the measured shifts of 11 sites. Four of those are complex ions, which we calculated in salts of our own choice. We haven't compared this nucleus's calculated couplings with measured ones.", "Spin–orbit coupling is left out, which can move the gradients at and beside Te. In our tests it moved some heavy elements' by next to nothing, and Bi's in Bi₂Se₃ by over half.", "The gradients are those of the magnetic state, whose order, uneven filling of the orbitals or slight distortion can give a site a gradient or an asymmetry that the structure's symmetry forbids.", "Where the asymmetry is near 1, the signs and Vzz's axis say little.", "The remaining notes are on the crystal's structure and ground state.", "r²SCAN+rVV10 can give a metal moments that are too large, or that the real one lacks, and can choose the wrong order."], "values": {"sites": {"Ru": {"isomer_shift_mm_per_s": -0.62, "quadrupole_coupling_mm_per_s": 0.43, "Vzz_1e21_V_per_m2": 5.52, "asymmetry": 0.83, "Vzz_axis": "along c", "contact_hyperfine_field_T": null}}}, "structure": {"cell": {"a": 11.689, "b": 13.682, "c": 6.474, "beta": 95.46}, "sites": [["Ru", "4e", 0, 0.044, 0.25], ["V", "8f", 0.2466, 0.0018, 0.2045], ["Te", "8f", 0.0879, 0.426, 0.0168], ["Te", "8f", 0.1041, 0.1124, 0.9334], ["Te", "8f", 0.1832, 0.149, 0.4335]], "relaxed_in": "r²SCAN+rVV10", "starting_structure": "a calculated one from the Alexandria database"}, "ground_state": {"method": "r²SCAN+rVV10", "program": "dft", "energy_above_hull_meV_per_atom": 206, "magnetic_order": "antiferromagnetic"}, "notes_on_the_results": {"notes": ["At Ru the calculation gives a contact hyperfine field of zero.", "By Löwdin's projections, Ru's d orbitals hold 7.51 electrons, and dxy + dx²−y² − (dxz + dyz)/2 − dz² is +0.07, with z along the axis of Vzz. These counts move charge from anions to cations, so they compare only between sites with like neighbours, and to about 0.03 electron. A positive imbalance makes Vzz more positive, but uneven p orbitals, which aren't counted, often outweigh it."]}, "run_times": {"this_property": ["r²SCAN+rVV10 single point with electric field gradients, 2 runs (36 atoms, spin-polarised): 3.2 min (63 k-points) and 9.5 min (120 k-points) on 16 vCPUs.", "r²SCAN+rVV10 single point (36 atoms, 96 k-points, spin-polarised): 7.2 min on 16 vCPUs (Intel Xeon).", "Together these used 5.3 vCPU-hours."]}}